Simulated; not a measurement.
{"formula": "BiAuS2", "space_group": "P1", "property": "spin–orbit splittings at the band edges", "method": {"name": "r²SCAN with spin–orbit coupling", "program": "dft", "known_error": "In our tests on 11 semiconductors with no atom heavier than tellurium, r²SCAN's split-off energies were typically 5% under the measured ones (in Carrier and Wei, arXiv:cond-mat/0403409), while its gaps are usually too narrow, and its spin splittings have had only one test against measurement (Sakano et al., arXiv:1205.3005)."}, "notes": ["The bands, and so the gap, were made self-consistent with spin–orbit coupling, with no atom moved.", "Coordinates of k are in the reciprocal axes of the conventional cell.", "The remaining notes are on the crystal's structure and ground state.", "The ground state's two gaps alone don't show whether spin–orbit coupling has inverted the bands.", "Without spin–orbit coupling, the gap in r²SCAN+rVV10 of a compound of Pb, Bi or Po can be far wider than the real one, as it is in PbTe and Bi₂Te₃.", "With spin–orbit coupling a gap in r²SCAN+rVV10 is usually too narrow, unless the bands are inverted, so it needn't be nearer the real one than the gap without."], "caution": "Some of these results are doubtful; see the notes after them.", "structure": {"cell": {"a": 4.075, "b": 6.488, "c": 8.155, "alpha": 81.27, "beta": 76.55, "gamma": 88.7}, "sites": [["Bi", "1a", 0, 0, 0], ["Bi", "1a", 0.2358, 0.8245, 0.4938], ["Au", "1a", 0.4454, 0.6381, 0.832], ["Au", "1a", 0.8789, 0.5238, 0.1476], ["S", "1a", 0.399, 0.0976, 0.2182], ["S", "1a", 0.6474, 0.9846, 0.7462], ["S", "1a", 0.7786, 0.5762, 0.4246], ["S", "1a", 0.9816, 0.4106, 0.8818]], "relaxed_in": "r²SCAN+rVV10", "starting_structure": "a calculated one from the Alexandria database"}, "values": {"r²SCAN_gap_without_the_coupling_eV": 1.03, "r²SCAN_gap_with_the_coupling_eV": 0.52, "valence_top_at": "near k = (0.09, 0.18, 0.28)", "conduction_bottom_at": "near k = (0.03, −0.24, 0.44)", "valence_spin_splitting_meV": 190, "conduction_spin_splitting_meV": 160}, "ground_state": {"method": "r²SCAN+rVV10", "program": "dft", "energy_above_hull_meV_per_atom": 99, "magnetic_order": "none"}, "notes_on_the_results": {"notes": ["In so narrow a gap the coupling may have inverted the bands, which this calculation doesn't check.", "Without the coupling, neither edge is a threefold level that lies clear of the other bands, so no split-off energy is given.", "Spins at the valence edge: the band's two branches lie 185 meV apart, with their spins roughly along [2 0 −3]. The edge is a valley away from the k-points at which time reversal makes them meet, so it has no linear coefficient. Of such points the band comes nearest to the edge at Γ, 130 meV lower, near which its branches part by 2αk, with α of 0.63 eV Å roughly along [2 1 0], 0.33 roughly along [2 −2 1], and next to nothing at right angles to both.", "Spins at the conduction edge: the band's two branches lie 164 meV apart, with their spins roughly along [3 −1 1]. The edge is a valley away from the k-points at which time reversal makes them meet, so it has no linear coefficient. Of such points the band comes nearest to the edge at the zone-boundary point k = (0, 0.5, 0.5), 31 meV higher, near which its branches part by 2αk, with α of 0.95 eV Å roughly along [3 0 1], 0.34 roughly along [3 2 −2], and next to nothing at right angles to both.", "The remaining notes are on the crystal's structure and ground state.", "Another structure of this formula, one built by analogy with a form of AgBiS₂, in space group P3_221, lies 43 meV per atom below the crystal."]}, "run_times": {"this_property": ["r²SCAN single point, 2 runs (8 atoms): 7 s (54 k-points) and 19 s (192 k-points) on 4 vCPUs (AMD EPYC).", "r²SCAN single point with band energies (8 atoms, 54 k-points, bands at 187 k-points): 6 s on 16 vCPUs (AMD EPYC).", "r²SCAN single point with band energies (8 atoms, 54 k-points, bands at 44 k-points): 11 s on 4 vCPUs (AMD EPYC).", "r²SCAN+SOC single point with band energies (8 atoms, 54 k-points, with a search for the band edges over many further k-points): 55 s on 16 vCPUs (Intel Xeon).", "Together these used 19 vCPU-minutes."]}}